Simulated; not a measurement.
{"formula": "Tl3ScS3", "space_group": "P2_1/m", "property": "spin–orbit splittings at the band edges", "method": {"name": "r²SCAN with spin–orbit coupling", "program": "dft", "known_error": "In our tests on 11 semiconductors with no atom heavier than tellurium, r²SCAN's split-off energies were typically 5% under the measured ones (in Carrier and Wei, arXiv:cond-mat/0403409), while its gaps are usually too narrow, and its spin splittings have had only one test against measurement (Sakano et al., arXiv:1205.3005)."}, "notes": ["The bands, and so the gap, were made self-consistent with spin–orbit coupling, with no atom moved.", "The crystal has an inversion, which with time reversal keeps every level twofold, so no band's spins are split.", "Coordinates of k are in the reciprocal axes of the conventional cell.", "The remaining notes are on the crystal's structure and ground state.", "Without spin–orbit coupling, a narrow gap in r²SCAN+rVV10 of a compound of Sb, Te, Hg or Tl can be too wide as well as too narrow."], "values": {"r²SCAN_gap_without_the_coupling_eV": 0.93, "r²SCAN_gap_with_the_coupling_eV": 0.83, "valence_top_at": "zone-boundary point k = (0.5, 0, −0.5)", "conduction_bottom_at": "near k = (0, 0.47, 0)", "valence_spin_splitting_meV": 0, "valence_spin_splitting_coefficient_α_eV_Å": 0, "conduction_spin_splitting_meV": 0, "conduction_spin_splitting_coefficient_α_eV_Å": 0}, "structure": {"cell": {"a": 8.428, "b": 3.839, "c": 11.313, "beta": 93.29}, "sites": [["Tl", "2e", 0.1118, 0.25, 0.3533], ["Tl", "2e", 0.1576, 0.25, 0.8624], ["Tl", "2e", 0.6603, 0.25, 0.8786], ["Sc", "2e", 0.6112, 0.25, 0.3851], ["S", "2e", 0.1785, 0.25, 0.6055], ["S", "2e", 0.5981, 0.25, 0.6125], ["S", "2e", 0.5911, 0.25, 0.156]], "relaxed_in": "r²SCAN+rVV10", "starting_structure": "a calculated one from the Alexandria database"}, "ground_state": {"method": "r²SCAN+rVV10", "program": "dft", "energy_above_hull_meV_per_atom": 0, "magnetic_order": "none"}, "notes_on_the_results": {"notes": ["Without the coupling, neither edge is a threefold level that lies clear of the other bands, so no split-off energy is given."]}, "run_times": {"this_property": ["r²SCAN single point (14 atoms, 24 k-points): 12 s on 4 vCPUs (Intel Xeon).", "r²SCAN single point (14 atoms, 120 k-points): 11 s on 16 vCPUs (Intel Xeon).", "r²SCAN single point with band energies (14 atoms, 24 k-points, bands at 70 k-points): 11 s on 16 vCPUs (AMD EPYC).", "r²SCAN single point with band energies, 4 runs (14 atoms, 24 k-points): from 13 s (bands at 8 k-points) to 26 s (bands at 34 k-points) on 4 vCPUs (Intel Xeon), summing to 70 s.", "r²SCAN+SOC single point with band energies (14 atoms, 24 k-points, with a search for the band edges over many further k-points): 13 s on 16 vCPUs (AMD EPYC).", "Together these used 15 vCPU-minutes."]}}